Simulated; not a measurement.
{"formula": "Mg5Ag4In", "space_group": "P4/mmm", "property": "electric field gradients and quadrupole couplings", "method": {"name": "r²SCAN", "program": "dft", "known_error": "In our tests on 74 crystals, 83 quadrupole couplings of various elements lay typically 10% from the measured ones, and within 25% four times in five, though small ones can be far off."}, "notes": ["The gradients are for atoms at rest. Vzz is the tensor's principal value of largest size. A coupling is the size of eQVzz/h, for the isotope's tabulated quadrupole moment Q (Stone, IAEA, INDC(NDS)-0833, 2021). A site's number counts its element's sites in the structure's order.", "Spin–orbit coupling is left out, which can move the gradients at and beside In. In our tests it moved some heavy elements' by next to nothing, and Bi's in Bi₂Se₃ by over half."], "values": {"sites": {"Mg1": {"Vzz_1e21_V_per_m2": 0.08, "asymmetry": 0.0, "isotope": "25Mg", "quadrupole_coupling_size_MHz": 0.366, "highest_NQR_line_MHz": 0.11}, "Mg2": {"Vzz_1e21_V_per_m2": 0.09, "asymmetry": 0.0, "isotope": "25Mg", "quadrupole_coupling_size_MHz": 0.454, "highest_NQR_line_MHz": 0.136}, "Mg3": {"Vzz_1e21_V_per_m2": 0.1, "asymmetry": 0.0, "isotope": "25Mg", "quadrupole_coupling_size_MHz": 0.472, "highest_NQR_line_MHz": 0.142}, "Ag1": {"Vzz_1e21_V_per_m2": null}, "Ag2": {"Vzz_1e21_V_per_m2": 1.64, "asymmetry": 0.0}, "In": {"Vzz_1e21_V_per_m2": -2.53, "asymmetry": 0.0, "Vzz_axis": "along c", "isotope": "115In", "quadrupole_coupling_size_MHz": 47.2, "highest_NQR_line_MHz": 7.86}}}, "structure": {"cell": {"a": 3.323, "c": 17.154}, "sites": [["Mg", "1a", 0, 0, 0], ["Mg", "2g", 0, 0, 0.1902], ["Mg", "2g", 0, 0, 0.3802], ["Ag", "2h", 0.5, 0.5, 0.095], ["Ag", "2h", 0.5, 0.5, 0.2851], ["In", "1d", 0.5, 0.5, 0.5]], "relaxed_in": "r²SCAN", "starting_structure": "a calculated one from the Alexandria database"}, "ground_state": {"method": "r²SCAN", "program": "dft", "energy_above_hull_meV_per_atom": 3, "magnetic_order": "none"}, "notes_on_the_results": {"notes": ["In 10²¹ V/m², Vzz comes out as −0.45 (asymmetry 0.00) at Ag1. That isn't given as a value, since it changes much with the k-points.", "By Löwdin's projections, In's p orbital along the axis of Vzz holds 1.20 electrons, and the two across it 0.88 each on average. These counts move charge from anions to cations, so they compare only between sites with like neighbours, and to about 0.03 electron. In our tests such counts followed large changes of a gradient, but not always those of about 10%.", "At Mg1, Mg2, Mg3 and Ag2, a coarser mesh of k-points may change the gradient by up to a quarter, or by 0.04 × 10²¹ V/m² where it is small."]}, "run_times": {"this_property": ["r²SCAN single point with electric field gradients (10 atoms, 2,166 k-points): 11 s on 16 vCPUs (AMD EPYC).", "r²SCAN single point with electric field gradients (10 atoms, 968 k-points): 35 s on 4 vCPUs (AMD EPYC).", "r²SCAN single point (10 atoms, 484 k-points): 26 s on 4 vCPUs (AMD EPYC).", "Together these used 7.0 vCPU-minutes."]}}